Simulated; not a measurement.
{"formula": "La2Rh4ZnGa3", "space_group": "P-4m2", "property": "optical response and colour of a metal", "method": {"name": "r²SCAN", "program": "dft", "known_error": "In our tests on 21 metals, its reflectance near 633 nm missed the measured one by 4 percentage points in the median, but by 19 to 28 in copper, TiN and AuAl₂, and in an earlier test by 38 in VN."}, "notes": ["The spectrum is that of independent particles, without local fields or spin–orbit coupling. The free electrons' damping isn't calculated, but taken as 0.1 eV. The transitions between bands are smeared by 0.1 eV, and their lifetimes, which would smooth peaks and dips, are left out.", "A reflectance is a flat surface's at normal incidence, and the colour is that of its mirror reflection in daylight. They and ε are means over polarisations. The film is free-standing and has that mean ε, and the sunlight is AM1.5G. The sphere is far smaller than the wavelength, and a value for a range is a mean over photon energy. The dip is the lowest clear local minimum from 390 to 750 nm, and its place is only rough.", "r²SCAN misplaces the f levels of La, so the transitions from or to them are unreliable.", "The lowest plasmon is taken as the first energy at which ε₁ rises through zero with an ε₂ under 2, or under 5 if that zero is sharp. The strongest peak of energy loss can lie far higher. Over 8 eV ε₁ often grazes zero, so the plasmon can be many eV wide, and another zero could have counted. Its energy hasn't been tested against measurement."], "structure": {"cell": {"a": 4.318, "c": 10.054}, "sites": [["La", "2g", 0, 0.5, 0.2408], ["Rh", "1a", 0, 0, 0], ["Rh", "1b", 0.5, 0.5, 0], ["Rh", "2g", 0, 0.5, 0.6287], ["Zn", "1c", 0.5, 0.5, 0.5], ["Ga", "1d", 0, 0, 0.5], ["Ga", "2g", 0, 0.5, 0.8775]], "relaxed_in": "r²SCAN", "starting_structure": "a calculated one from the Alexandria database"}, "values": {"unscreened_plasma_energy_of_free_electrons_eV": 3.4, "least_unscreened_plasma_energy_over_polarisations_eV": 2.68, "polarisation_of_plasmon_and_onset": "across c", "lowest_plasmon_eV": 13.12, "interband_onset_eV": null, "reflectance_percent": {"450 nm": 55, "550 nm": 58, "633 nm": 53, "650 nm": 53}, "permittivity_at_633_nm": {"ε1": 1.1, "ε2": 21}, "dip_in_reflectance": {"wavelength_nm": 650, "reflectance_percent": 53}, "interband_ε2": {"0.5 eV": 56, "0.75 eV": 45, "1 eV": 43, "1.25 eV": 33, "1.5 eV": 28, "2 eV": 21, "3 eV": 13, "5 eV": 5.4}, "colour_CIELAB": {"L*": 80, "a*": -3, "b*": 1, "C*": 4}, "sunlight_absorbed_by_an_opaque_piece_percent": 40, "daylight_through_a_10_nm_film_percent": 21, "width_of_hyperbolic_range_eV": 0.0, "absorption_of_a_small_sphere_in_water_um2_per_um3": {"400 to 700 nm": 16, "700 to 1350 nm": 5.0}, "mean_interband_ε2_from_800_to_2500_nm": 40}, "ground_state": {"method": "r²SCAN", "program": "dft", "energy_above_hull_meV_per_atom": 11, "magnetic_order": "none"}, "notes_on_the_results": {"notes": ["The free electrons' plasma energy is 3.40 eV (3.7 across c and 2.7 along c). The plasmon is given for light polarised across c, where the crystal conducts best. That polarisation's ε₁ first rises through zero at 0.86 eV, but with an ε₂ of 36 that is too damped to count as a plasmon. The lowest zero that is sharp, or has little loss, is the plasmon at 13.12 eV.", "Up to 8 eV, the mean ε₂ of the transitions between bands has a local peak of 5.3 at 5.9 eV. For light polarised across c, the ε₂ of the transitions between bands is already over 1 at 0.3 eV, the lowest energy that is looked at, so no onset is given. A clear window, in which it stays under 1 just above the plasmon, is looked for only where the plasmon lies under 5 eV.", "At 633 nm, depending on the polarisation, it reflects 55% across c and 51% along c, a contrast of 4 points.", "The absorption of a small sphere of it in water has no strong, clear peak between 0.5 and 5 eV, but rises to 89 μm² per μm³ by 5 eV. The sphere's plasmon needs ε₁ near −3.5 and a small ε₂.", "From 5.45 eV to 7.78 eV, ε₁ is negative for one polarisation and positive for another, and that is the widest of several such stretches. But to count as hyperbolic it has to be larger in size than ε₂ in both, and no such range is 0.05 eV wide. Within that stretch it comes nearest at 6.72 eV, where ε is 1.1 + 4.2i across c and −0.86 + 4.3i along c."]}, "run_times": {"this_property": ["r²SCAN single point with independent-particle optics (10 atoms, 294 k-points, 147-point k-mesh for the optics, 173 bands, k·p interpolation between the k-points): 2.2 min on 4 vCPUs (AMD EPYC)."]}}